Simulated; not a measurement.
{"formula": "AcBO3", "space_group": "Pnma", "property": "spin–orbit splittings at the band edges", "method": {"name": "r²SCAN with spin–orbit coupling", "program": "dft", "known_error": "In our tests on 11 semiconductors with no atom heavier than tellurium, r²SCAN's split-off energies were typically 5% under the measured ones (in Carrier and Wei, arXiv:cond-mat/0403409), while its gaps are usually too narrow, and its spin splittings have had only one test against measurement (Sakano et al., arXiv:1205.3005)."}, "notes": ["The bands, and so the gap, were made self-consistent with spin–orbit coupling, with no atom moved.", "The crystal has an inversion, which with time reversal keeps every level twofold, so no band's spins are split.", "The remaining notes are on the crystal's structure and ground state.", "The gap in r²SCAN is typically 20 to 30% too narrow, by our tests."], "structure": {"cell": {"a": 6.106, "b": 5.215, "c": 8.501}, "sites": [["Ac", "4c", 0.2443, 0.25, 0.0842], ["B", "4c", 0.0824, 0.25, 0.7406], ["O", "4c", 0.0951, 0.25, 0.5793], ["O", "8d", 0.0856, 0.022, 0.8223]], "relaxed_in": "r²SCAN", "starting_structure": "a guess, made by putting other elements into another crystal's structure, and relaxing or resizing it with learned potentials"}, "values": {"r²SCAN_gap_without_the_coupling_eV": 5.64, "r²SCAN_gap_with_the_coupling_eV": 5.63, "valence_top_at": "Γ", "conduction_bottom_at": "Γ", "valence_spin_splitting_meV": 0, "valence_spin_splitting_coefficient_α_eV_Å": 0, "conduction_spin_splitting_meV": 0, "conduction_spin_splitting_coefficient_α_eV_Å": 0}, "ground_state": {"method": "r²SCAN", "program": "dft", "energy_above_hull_meV_per_atom": 0, "magnetic_order": "none"}, "notes_on_the_results": {"notes": ["Without the coupling, neither edge is a threefold level that lies clear of the other bands, so no split-off energy is given."]}, "run_times": {"this_property": ["r²SCAN+SOC single point with band energies (20 atoms, 36 k-points, with a search for the band edges over many further k-points): 6.1 min on 16 vCPUs (Intel Xeon)."]}}